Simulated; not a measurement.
{"formula": "KNaPb2Br6", "space_group": "R3", "property": "relaxed structure and formation energy", "method": {"name": "r²SCAN+rVV10", "program": "dft"}, "notes": ["A learned potential took the relaxation's first steps, and DFT finished it. No distortion of lower symmetry was looked for, except any that an order of spins or orbitals brings, so the crystal may be unstable against one.", "The values with spin–orbit coupling rest on a further run, with no atom moved. All the others leave it out. In our tests on four compounds of Pb, formation energies lay 0.12 eV per atom below measured enthalpies on average without the coupling, and 0.03 below with it.", "The hull is built from a list of measured and predicted phases of these elements, in the same method. Most of those were relaxed by a learned potential and then loosely by DFT, which in a few left the potential's cell as it was.", "Without spin–orbit coupling, which lowers free atoms of Tl, Pb, Bi and Po, the cohesive energy is too high.", "A label such as Pb1 counts that element's sites, in the structure's order.", "The formation energy is relative to bcc K, bcc Na, fcc Pb and solid Br₂.", "Our list of phases has no other structure of this formula, so none was compared.", "Without spin–orbit coupling, the gap in r²SCAN+rVV10 of a halide of Tl or Pb is typically about 10% too narrow.", "With spin–orbit coupling a gap in r²SCAN+rVV10 is usually too narrow, so it needn't be nearer the real one than the gap without."], "structure": {"cell": {"a": 7.727, "c": 20.344}, "sites": [["K", "3a", 0, 0, 0], ["Na", "3a", 0, 0, 0.4893], ["Pb", "3a", 0, 0, 0.2902], ["Pb", "3a", 0, 0, 0.7974], ["Br", "9b", -0.0048, 0.3108, 0.8886], ["Br", "9b", 0.0274, 0.6336, 0.057]], "relaxed_in": "r²SCAN+rVV10", "before_relaxation": {"source": "a calculated one from the Alexandria database", "space_group": "R3", "cell": {"a": 7.857, "c": 20.821}, "sites": [["K", "3a", 0, 0, 0], ["Na", "3a", 0, 0, 0.4899], ["Pb", "3a", 0, 0, 0.2912], ["Pb", "3a", 0, 0, 0.7969], ["Br", "9b", 0.0047, 0.314, 0.887], ["Br", "9b", 0.0271, 0.6307, 0.0568]]}}, "values": {"formation_energy_eV_per_atom": -1.355, "energy_above_hull_meV_per_atom": 51, "cohesive_energy_eV_per_atom": 3.07, "band_gap_eV": 3.14, "gap_is_direct": false, "least_direct_gap_eV": 3.18, "density_g_per_cm3": 4.53, "volume_Å3_per_atom": 35.06, "magnetic_order": "none", "formation_energy_with_spin_orbit_eV_per_atom": -1.298, "band_gap_with_spin_orbit_eV": 2.09, "least_direct_gap_with_spin_orbit_eV": 2.1, "dimensions_of_bonding": 3, "is_polar": true, "nearest_neighbours_Å": {"Na–Br": 2.95, "Pb–Br": 2.99, "K–Br": 3.16}, "neighbours": {"K": "6 Br (3 at 3.16 and 3 at 3.32 Å) [KBr₆ octahedron, angles 78 to 107°]", "Na": "6 Br (3 at 2.95 and 3 at 3.02 Å) [NaBr₆ octahedron, angles 80 to 101°]", "Pb1": "6 Br (3 at 3.02 and 3 at 3.03 Å) [PbBr₆ octahedron, angles 80 to 101°]", "Pb2": "6 Br (3 at 2.99 and 3 at 3.05 Å) [PbBr₆ octahedron, angles 82 to 97°]", "Br1": "1 Na at 2.95 Å, 2 Pb at 3.02 and 3.05 Å and 1 K at 3.32 Å", "Br2": "2 Pb at 2.99 and 3.03 Å, 1 Na at 3.02 Å and 1 K at 3.16 Å"}, "lowest_mixture_of_other_formulas": [{"formula": "KPb2Br5", "space_group": "P2_1/c", "share_of_atoms": 0.8, "formation_energy_eV_per_atom": -1.308, "structure_is_from": "the Materials Project"}, {"formula": "NaBr", "space_group": "Fm-3m", "share_of_atoms": 0.2, "formation_energy_eV_per_atom": -1.8, "structure_is_from": "the Materials Project"}], "energy_above_that_mixture_meV_per_atom": 51}, "notes_on_the_results": {"notes": ["Through its 6 Br, Na shares a face with 1 Pb, edges with 3 Pb, and corners with 3 Pb. Through its 6 Br, Pb1 shares a face with 1 Na, and corners with 3 Na and 6 Pb (Pb–Br–Pb 131 to 142°). Through its 6 Br, Pb2 shares edges with 3 Na, and corners with 6 Pb (Pb–Br–Pb 131 to 142°). That count leaves out K.", "No moments survive from a start with parallel spins.", "The band gap is indirect, from Γ to a point near k = (0.19, −0.15, 0.33). At their nearest, the two edges' k-points lie 0.19 Å⁻¹ apart. The least direct gap lies at a point near k = (0, 0, 0.13). Here k is in the reciprocal axes of the conventional cell."], "on_the_method": {"known_error": "On compounds with a large volume per atom in our tests, it missed measured formation enthalpies by 0.06 eV per atom and volumes by 1.7% on average. Its competing phases and elements may have used any of our builds. Put on one zero, their energies agreed within 0.13 meV per atom in nine of ten, but about one magnetic run in fifty ended in another state."}}, "run_times": {"relaxation_and_ground_state": ["The learned potential PET-MAD, first guess at the structure, which DFT may not use (10 atoms): 10 s on 4 vCPUs (AMD EPYC).", "r²SCAN+rVV10 single point, 2 runs (10 atoms): 14 s (16 k-points) and 16 s (3×3×3 k-mesh, spin-polarised) on 4 vCPUs (Intel Xeon).", "r²SCAN+rVV10 relaxation (10 atoms, 3×3×3 k-mesh, 6 steps): 25 s on 4 vCPUs (Intel Xeon).", "r²SCAN+rVV10 relaxation (10 atoms, 5×5×5 k-mesh, 2 steps): 9 s on 16 vCPUs (Intel Xeon).", "r²SCAN+rVV10 single point with band energies, 2 runs (10 atoms, 3×3×3 k-mesh): 11 s (bands at 55 k-points) and 16 s (bands at 53 k-points) on 16 vCPUs (Intel Xeon).", "r²SCAN+rVV10 single point with band energies, 2 runs (10 atoms, 3×3×3 k-mesh): 12 s (bands at 9 k-points) and 21 s (bands at 30 k-points) on 4 vCPUs (Intel Xeon).", "r²SCAN+rVV10+SOC single point with band energies, 2 runs (10 atoms, 16 k-points): 11 s (bands at 11 k-points) and 11 s (with a search for the band edges over many further k-points) on 16 vCPUs (Intel Xeon).", "Together these used 22 vCPU-minutes."]}}